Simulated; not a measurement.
{"formula": "Fe6Ge5", "space_group": "C2/m", "property": "Bader charges", "method": {"name": "r²SCAN, with Bader's analysis of the density", "program": "our DFT code", "known_error": "In our tests on over 100 crystals, our DFT code's and VASP's mean charges of an element differed by 0.01 e in the median, and by about 0.3 e at most, in perchlorates, where our DFT code's match a calculation with all the electrons."}, "notes": ["Sites are numbered by element in the order of the structure's list, and are given only where an element's atoms differ by 0.05 e or more.", "A Bader charge is not an oxidation state: in a salt it's usually smaller, and in an alloy it also counts how the atoms share the space.", "Our own script averages the atoms' charges, and gives any maximum of the density on a bond between two like atoms of a non-metal or metalloid to those atoms.", "Electrons between the atoms, as in an electride, count as an atom's unless the density has a maximum there.", "The remaining notes are on the crystal's structure and ground state.", "r²SCAN puts the magnetic metals Cr, Fe and Co too low in energy beside many of their compounds, so one that has been made can seem unstable, most of all where that element is among its competing phases.", "r²SCAN can give a metal moments that are too large, or that the real one lacks, and can choose the wrong order."], "structure": {"cell": {"a": 9.849, "b": 7.941, "c": 7.773, "beta": 107.6}, "sites": [["Fe", "4e", 0.25, 0.25, 0], ["Fe", "4g", 0, 0.2514, 0], ["Fe", "4i", 0.0635, 0, 0.7728], ["Fe", "4i", 0.387, 0, 0.5199], ["Fe", "8j", 0.1988, 0.247, 0.3231], ["Ge", "4i", 0.1386, 0, 0.5018], ["Ge", "4i", 0.151, 0, 0.1109], ["Ge", "4i", 0.346, 0, 0.885], ["Ge", "8j", 0.0602, 0.3024, 0.7123]], "relaxed_in": "r²SCAN", "starting_structure": "a calculated one from the Materials Project"}, "values": {"mean_charges_e": {"Fe": 0.18, "Ge": -0.22}, "charges_of_unlike_sites_e": {"Fe1": 0.12, "Fe2": 0.16, "Fe3": 0.12, "Fe4": 0.18, "Fe5": 0.25, "Ge1": -0.2, "Ge2": -0.28, "Ge3": -0.18, "Ge4": -0.21}, "mean_basin_volumes_Å3": {"Fe": 11.2, "Ge": 15.5}}, "ground_state": {"method": "r²SCAN", "program": "our DFT code", "energy_above_hull_meV_per_atom": 103, "magnetic_order": "ferromagnetic"}, "run_times": {"this_property": ["Our DFT code, r²SCAN single point with Bader charges (22 atoms, 320 k-points, spin-polarised): 3.5 min on 16 vCPUs (AMD EPYC)."]}}